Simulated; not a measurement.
{"formula": "Rb2BiMg3F12", "space_group": "R-3m", "property": "band gap", "method": {"name": "HSE06, without phonons or spin–orbit coupling, but for the values that name the coupling", "program": "dft", "known_error": "We have no test on such magnets, and in our tests on 44 magnetic insulators of 3d metals HSE06 missed the measured gap by 0.7 eV on average."}, "notes": ["Whether the gap is direct is judged in the zone of the magnetic cell, which is twice as large as the crystal's primitive cell and folds its bands.", "That is with the moments along c, and is only an estimate, since a magnet's band edges may be other states in the two methods.", "The remaining notes are on the crystal's structure and ground state.", "r²SCAN can choose the wrong magnetic order, or give one to a crystal that really has none."], "caution": "The crystal's structure or ground state is in some doubt; see the notes after the results.", "values": {"band_gap_eV": 1.56, "gap_type": "indirect, but nearly direct", "least_direct_gap_eV": 1.59, "band_gap_with_spin_orbit_eV": 1.56, "sizes_of_the_largest_moments_within_atomic_spheres_μB": {"Bi": 0.15, "F": 0.12}}, "structure": {"cell": {"a": 7.328, "c": 18.755}, "sites": [["Rb", "6c", 0, 0, 0.4063], ["Bi", "3a", 0, 0, 0], ["Mg", "9d", 0.5, 0, 0.5], ["F", "18h", 0.1288, 0.8712, 0.1749], ["F", "18h", 0.1463, 0.8537, 0.9429]], "relaxed_in": "r²SCAN", "starting_structure": "a calculated one from the Alexandria database"}, "ground_state": {"method": "r²SCAN", "program": "dft", "energy_above_hull_meV_per_atom": 82, "band_gap_eV": 0.66, "band_gap_with_spin_orbit_eV": 0.66, "magnetic_order": "antiferromagnetic", "kind_of_order_is_decided_in_this_method": false}, "notes_on_the_results": {"notes": ["Spin–orbit coupling doesn't change the gap in r²SCAN on this structure, and so is taken not to change HSE06's.", "The coupling changes the ground state's gap by at most a third, and on average narrows its direct gaps by under a third of the least one, so the bands are taken not to be inverted by it.", "The remaining notes are on the crystal's structure and ground state.", "The magnetic order is undecided, since the lowest states are too close to rank with confidence. Each spin is spread over several atoms or lies between them. The spin density's absolute value adds up to 1.12 μB per formula unit, and the moments within atomic spheres, without their signs, to 0.89. The state that counts as parallel spins has a net moment of 1.00 μB per formula unit.", "The ground state's band edges weren't searched for again with spin–orbit coupling, so its gap with that may be too wide.", "By the formula's charges, its Bi has a partly filled s shell, so in the real crystal those ions may split into two valences, and have no moments. In our tests the lowest forms of BaBiO₃, SrBiO₃ and BiO₂ had two Bi sites and no moments."]}, "run_times": {"this_property": ["HSE06 single point with band energies (36 atoms, 16 k-points, bands at 3 k-points, spin-polarised): 64 s on 32 vCPUs (Intel Xeon)."]}}